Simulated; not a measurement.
{"formula": "Nb14VRu", "space_group": "P4/mmm", "property": "orbital make-up of the electronic states", "method": {"name": "r²SCAN, with Löwdin's projections of the states", "program": "our DFT code", "known_error": "In our tests on 61 crystals, our DFT code and VASP agreed within 0.05 eV on a centre and 1 point on a share nine times in ten, but another choice of orbitals often changes a share by 10 to 60% of itself, and typically moves a centre by 0.1 eV, or by 0.3 for an early metal's d and 0.7 for a metal's p."}, "notes": ["Our DFT code projects the states on free atoms' orbitals, made orthogonal by Löwdin's method, and our own script averages over energy, so counts and shares are approximate.", "A shell's centre is the mean energy of the middle 80% of its filled states, over all its element's atoms, and its marks are the means around their 10% and 90% points. Its count includes its share of the bonds, so a formally empty shell has one too.", "Energies are from the Fermi level, and states are counted down to −12 eV, or −17 for Nb 4d and V 3d. A shell may have gaps between its marks, so its centre is a mean and needn't be a level. Weight in a distant band can pull a mark far out, and the centre too.", "Densities of states are of both spins, and are converged to about 5%, except beside narrow peaks and in dips. Those at the Fermi level are averaged over about 0.1 eV, so beside a steep edge they take in its tail.", "The rest of the states lies in shells that aren't named, such as most elements' outer s, or in no orbital, as between the atoms. Most metals' empty p shells aren't projected on, so their neighbours' counts and shares take in part of that weight.", "The remaining notes are on the crystal's structure and ground state.", "r²SCAN can give a metal moments that are too large, or that the real one lacks, and can choose the wrong order."], "values": {"filled_shells": {"Nb 4d": {"electrons_per_atom": 4.2, "centre_eV": -1.76, "lower_mark_eV": -3.5, "upper_mark_eV": -0.3}, "V 3d": {"electrons_per_atom": 3.7, "centre_eV": -1.39, "lower_mark_eV": -2.8, "upper_mark_eV": -0.3}, "Ru 4d": {"electrons_per_atom": 7.2, "centre_eV": -2.63, "lower_mark_eV": -3.7, "upper_mark_eV": -0.9}}, "states_at_the_fermi_level_per_eV_per_atom": 1.09, "mean_states_per_eV_per_atom_in_ranges_from_the_fermi_level": {"−1.5 to 0 eV": 1.39, "−0.3 to 0 eV": 1.3, "0 to 0.3 eV": 0.85, "0 to 1.5 eV": 0.65}, "shares_at_the_fermi_level_percent": {"Nb 4d": 76, "V 3d": 6, "Ru 4d": 3, "the rest": 14}, "states_at_the_fermi_level_per_eV_per_atom_of_its_element": {"Nb 4d": 0.95, "V 3d": 1.03, "Ru 4d": 0.6}}, "structure": {"cell": {"a": 6.526, "c": 6.551}, "sites": [["Nb", "1a", 0, 0, 0], ["Nb", "1c", 0.5, 0.5, 0], ["Nb", "2e", 0, 0.5, 0.5], ["Nb", "2f", 0, 0.5, 0], ["Nb", "8r", 0.2517, 0.2517, 0.2549], ["V", "1b", 0, 0, 0.5], ["Ru", "1d", 0.5, 0.5, 0.5]], "relaxed_in": "r²SCAN", "starting_structure": "a calculated one from the Alexandria database"}, "ground_state": {"method": "r²SCAN", "program": "our DFT code", "energy_above_hull_meV_per_atom": 17, "magnetic_order": "antiferromagnetic"}, "notes_on_the_results": {"notes": ["Within 1.5 eV of the Fermi level the density of states, per eV and atom and averaged over about 0.1 eV, is highest (1.64) at −0.45 eV. Within 1.5 eV of the Fermi level it is lowest (0.44) at +0.80 eV."]}, "run_times": {"this_property": ["Our DFT code, r²SCAN single point with density of states (32 atoms, 6×6×6 k-mesh, 10×10×10 k-mesh for the density of states, spin-polarised): 3.6 min on 16 vCPUs (AMD EPYC)."]}}